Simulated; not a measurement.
{"material": "an amorphous solid of 31.2% In₂O₃, 31.2% Ga₂O₃, 37.5% ZnO by moles", "nominal_atomic_percent": {"Ga": 16.13, "In": 16.13, "O": 58.06, "Zn": 9.68}, "how_its_cells_were_made": "The learned potential PET-MAD-S 1.6 cooled 6 melts of about 99 atoms (starting temperature 3100 to 3700 K) at 68 to 82 K/ps, with its pressure corrected to DFT's, to 45% of their starting temperature, and then to 300 K in a few ps. VASP, in r²SCAN+rVV10 without spin, then relaxed each glass's atoms and volume at 0 K. Springs kept the hot anions from pairing. So fast a quench leaves more disorder than a real glass has, and the composition may really crystallise or unmix.", "cell": "Number 2 of 6. One cell's values scatter about the glass's.", "atoms_in_the_cell": {"Ga": 16, "In": 16, "O": 57, "Zn": 9}, "structure": {"method": "A learned potential's quench, last relaxed in r²SCAN+rVV10 by our DFT code.", "cubic_cell_side_angstrom": 10.697, "positions_angstrom": {"Ga": [[1.06, 8.75, 5.54], [10.41, 2.05, 2.74], [3.14, 2.68, 9.77], [7.87, 3.51, 4.08], [3.45, 2.81, 6.9], [8.66, 4.3, 1.23], [5.57, 1.28, 9.14], [4.69, 4.63, 5.1], [6.77, 7.42, 4.86], [5.1, 6.58, 2.4], [8.26, 2.48, 9.45], [1.95, 1.17, 1.09], [8.7, 9.04, 7.03], [4.02, 9.06, 4.02], [6.0, 5.4, 7.47], [9.66, 0.05, 0.02]], "In": [[4.43, 9.91, 1.02], [0.61, 8.25, 9.11], [1.98, 1.15, 4.63], [8.7, 6.23, 9.43], [5.1, 1.64, 3.76], [8.22, 7.79, 1.61], [5.89, 8.56, 9.22], [2.57, 10.64, 8.15], [2.75, 4.02, 2.34], [10.39, 1.94, 6.89], [5.47, 10.25, 6.43], [0.58, 9.36, 2.21], [3.45, 7.38, 7.05], [0.51, 6.23, 1.47], [3.56, 6.46, 10.22], [5.8, 3.77, 0.91]], "O": [[5.78, 0.19, 2.37], [1.76, 2.14, 2.76], [2.79, 8.1, 5.01], [5.16, 5.73, 0.77], [1.79, 1.4, 6.78], [7.68, 4.0, 10.37], [10.15, 7.63, 2.81], [3.48, 2.88, 5.04], [4.13, 8.39, 10.35], [4.96, 2.85, 9.94], [8.55, 1.73, 3.25], [10.62, 5.33, 9.52], [0.17, 4.14, 6.65], [2.35, 5.52, 0.9], [5.76, 10.52, 10.16], [1.91, 2.95, 0.37], [8.32, 1.29, 0.16], [9.05, 4.95, 4.5], [0.08, 2.2, 4.63], [6.82, 7.07, 3.01], [2.88, 0.82, 10.03], [8.45, 2.79, 5.91], [7.77, 5.24, 7.85], [8.86, 9.73, 1.44], [2.58, 3.62, 8.32], [1.48, 9.09, 7.3], [4.26, 8.23, 2.43], [5.02, 6.59, 8.45], [7.39, 7.61, 10.36], [4.39, 2.75, 2.06], [10.0, 2.48, 8.9], [6.98, 9.33, 7.62], [0.81, 8.08, 0.51], [3.82, 0.1, 4.63], [9.49, 7.82, 8.2], [0.82, 10.02, 4.23], [4.17, 9.24, 7.7], [2.57, 10.32, 1.88], [1.21, 5.14, 3.34], [5.16, 3.82, 6.99], [0.5, 7.01, 5.59], [9.17, 6.03, 0.94], [6.05, 5.94, 5.68], [2.14, 6.75, 8.63], [8.37, 8.05, 5.43], [9.46, 10.65, 6.41], [7.08, 1.8, 8.27], [4.37, 1.23, 7.64], [7.3, 4.06, 2.36], [0.09, 10.28, 9.42], [4.11, 5.41, 3.46], [6.49, 0.89, 5.3], [6.08, 3.39, 4.54], [5.47, 8.66, 5.08], [3.24, 5.52, 6.09], [10.24, 3.49, 1.52], [0.13, 0.68, 1.43]], "Zn": [[0.27, 3.57, 10.23], [1.2, 5.12, 7.97], [8.45, 0.81, 5.03], [8.99, 4.66, 6.53], [7.54, 0.55, 1.81], [6.59, 2.53, 6.5], [9.64, 6.86, 4.51], [0.26, 4.19, 4.71], [2.16, 6.22, 4.63]]}}, "density": {"method": "The volume that VASP's r²SCAN+rVV10 gave after the learned potential's quench.", "known_error": "It was 4% from the measured density (root mean square) in 45 oxide glasses and dense films.", "g_per_cm3": 6.04}, "thermal_conductivity": {"method": "Calculated by the harmonic theory of Allen and Feldman, in r²SCAN+rVV10 without spin, by our plane-wave PAW DFT code. That relaxed the cell's atoms again at its volume, to 0.003 eV/Å, and found its force constants by perturbation theory, at 500 eV and Γ. They were interpolated to 4×4×4 wavevectors, with the long-ranged forces of the Born charges. A mode's diffusivity sums its couplings to the others by the heat flux, and we gave that sum's delta function a Gaussian's standard deviation of 1 meV, which is four spacings of the lower half of the modes. The modes have Bose–Einstein statistics, and the structure is frozen at every temperature. Anharmonicity, the long free paths of sound waves, any electrons' heat and a film's interfaces are left out.", "known_error": "It usually reads low, and it failed its check on films. For about 55 bulk oxide glasses at room temperature, it gave a median 0.8 of the measured value, and 0.65 to 1.1 for eight in ten. About a quarter of those were measured as diffusivities, which we multiplied by our own heat capacities. For 19 oxide and nitride films the median was 0.8 too, but that range was 0.5 to 1.6, and it predicted the changes between one laboratory's films no better than assuming none. In–Zn and In–Ga–Zn oxides read 0.45 to 0.75, and no oxide of Hf or Zr could be checked. Other temperatures are nearly unchecked, and the cold values can be much lower still, as Si₃N₄'s was at 100 K.", "at_300_k_w_per_m_k": 0.772, "along_x_y_and_z_at_300_k_w_per_m_k": [0.772, 0.779, 0.765], "by_temperature_w_per_m_k": {"100 K": 0.448, "150 K": 0.581, "200 K": 0.669, "250 K": 0.73, "300 K": 0.772, "400 K": 0.823, "500 K": 0.851, "600 K": 0.868}}, "dielectric_response": {"method": "Perturbation theory in r²SCAN+rVV10 by our DFT code, on a shifted 2×2×2 mesh, with the ions' part from the harmonic modes at Γ. One soft mode can dominate that part in a cell.", "known_error": "These weren't themselves checked against measurements. In 356 oxide cells both constants were a median 2% above those of a method in VASP, whose static constant erred by about 25% against measured oxides. That one was 1.6 to 1.8 times too high for five of nine films with much La or Zr, and only 0.4 to 0.6 of the four highest measured constants, those of Nb₂O₅, SrTa₂O₆, LaLuO₃ and a bismuth borate.", "electronic_dielectric_constant": 4.12, "static_dielectric_constant": 13.1, "mean_born_charges_e": {"Ga": 2.91, "In": 3.25, "O": -2.06, "Zn": 2.12}}, "run_times": ["r²SCAN+rVV10 relaxation, perturbation theory with a field and Allen–Feldman sums in our DFT code (98 atoms): 590 s on 16 vCPUs (AMD EPYC)."]}